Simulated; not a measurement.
{"formula": "PtIrI6Br", "space_group": "P312", "property": "refractive index and optical absorption", "method": {"name": "r²SCAN+rVV10 by independent particles, moved to HSE06's gap, without excitons, local fields, phonons or spin–orbit coupling", "program": "dft", "known_error": "In our tests on 54 crystals with direct gaps over 1.2 eV, it missed the refractive index measured below the gap by 3% on average, while Abbe numbers were about a quarter too high, and absorption near the edge was often only half the measured."}, "notes": ["Local fields would lower the index and the absorption most for light polarised perpendicular to its layers. In our tests on four layered semiconductors, that index less the one within the layers was 0.2 to 0.6 too high, so a large birefringence may be half the real one, and a small one many times too small or of the wrong sign. If p, d or f levels of Pt, Ir and I form a band edge, spin–orbit coupling mixes them, which can brighten a weak or forbidden transition, though not one that parity forbids.", "The onsets share the error of HSE06's gap. In our tests on nine compounds of Pd, Pt or Ir without moments, none an oxide, fluoride or chloride, HSE06 missed the measured gap by 0.3 eV on average, either way.", "Coordinates of k are in the reciprocal axes of the conventional cell.", "The remaining notes are on the crystal's structure and ground state.", "With spin–orbit coupling a gap in r²SCAN+rVV10 is usually too narrow, so it needn't be nearer the real one than the gap without."], "caution": "Some of these results are doubtful; see the notes after them.", "values": {"refractive_index_at_long_wavelengths": 3.2, "electronic_permittivity": 10.2, "refractive_index_at_589_nm": 2.8, "refractive_index_at_589_nm_by_polarisation": {"across c": 2.83, "along c": 2.74}, "birefringence_at_long_wavelengths": 0.123, "birefringence_at_589_nm": 0.086, "abbe_number": null, "onset_of_direct_absorption_at_1_per_μm_eV": 1.33, "onset_above_band_gap_eV": 0.33, "onset_of_direct_absorption_at_10_per_μm_eV": 1.38, "direct_absorption_at_589_nm_per_μm": 35, "efficiency_of_an_ideal_solar_cell_0.5_μm_thick_by_direct_absorption_percent": 22.7}, "structure": {"cell": {"a": 6.808, "c": 8.12}, "sites": [["Pt", "1a", 0, 0, 0], ["Ir", "1c", "1/3", "2/3", 0], ["I", "6l", 0.018, 0.3356, 0.813], ["Br", "1f", "2/3", "1/3", 0.5]], "relaxed_in": "r²SCAN+rVV10", "starting_structure": "a calculated one from the Alexandria database"}, "ground_state": {"method": "r²SCAN+rVV10", "program": "dft", "energy_above_hull_meV_per_atom": 70, "magnetic_order": "none"}, "notes_on_the_results": {"notes": ["Every transition is moved up by 0.45 eV, which makes the least direct gap 1.33 eV, as in HSE06. The band gap in HSE06 is 1.00 eV, and without phonons nothing is absorbed between the two.", "The transition across r²SCAN+rVV10's least direct gap, at a point near k = (0.21, 0.18, 0.39), is weak: its Kane energy 2|p|²/m is 0.44 eV, as a mean over polarisations (0.09 across c and 1.1 along c). No transition at that point up to 3.0 eV higher has a mean Kane energy of 1 eV. But absorption is strong just above that gap, so the transition across the least direct gap doesn't describe the edge.", "The polarisations' onsets lie close together: their spread, from where one reaches 1 per μm to where all do, is 0.01 eV.", "Up to 8 eV, the mean ε₂, smoothed by 0.1 eV, has peaks of 14 at 1.7 eV, 9.8 at 2.6 eV, 4.4 at 4.9 eV and 4.0 at 5.8 eV.", "Light of 589 nm lies above the direct gap, so the index there is the real part of a complex one, which we haven't tested and which can change fast with the wavelength. The mean index doesn't rise from 656 nm to 486, where it is 3.11 and 2.96, so it has no Abbe number.", "Sunlight (AM1.5G) offers 48.2 mA/cm² above the band gap of 1.00 eV, of which a film 500 nm thick on a mirror, with no reflection at its front, absorbs 35.1 by direct transitions. With only the radiative loss of a perfect absorber with that gap, a film's efficiency would be 22.7%. With so indirect a gap a real film also absorbs with a phonon's help, as silicon does, and could be far more efficient.", "Spin–orbit coupling, which is left out, narrows the least direct gap by 0.12 eV, and may move the onsets by as much.", "The remaining notes are on the crystal's structure and ground state.", "In our tests on compounds of Rh, Ir, Pd, Pt or Au with oxygen or a halogen, so narrow a gap in r²SCAN+rVV10 was typically 45 to 65% narrower than HSE06's, which may itself be too wide."]}, "run_times": {"this_property": ["HSE06 single point with band energies (9 atoms, 4×4×4 k-mesh, bands at 3 k-points): 95 s on 16 vCPUs (Intel Xeon).", "HSE06 single point (9 atoms, 4×4×4 k-mesh): 36 s on 16 vCPUs (Intel Xeon).", "r²SCAN+rVV10 single point with independent-particle optics (9 atoms, 5×5×5 k-mesh, 138 bands, k·p interpolation between the k-points): 2.3 min on 4 vCPUs (Intel Xeon).", "r²SCAN+rVV10 single point with independent-particle optics (9 atoms, 5×5×5 k-mesh, 1 k-point for the optics, 26 empty bands): 92 s on 4 vCPUs (Intel Xeon).", "Together these used 50 vCPU-minutes."]}}